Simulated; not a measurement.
{"formula": "HgCd4Cl8", "space_group": "C2/m", "property": "spin–orbit splittings at the band edges", "method": {"name": "r²SCAN with spin–orbit coupling", "program": "dft", "known_error": "In our tests on 11 semiconductors with no atom heavier than tellurium, r²SCAN's split-off energies were typically 5% under the measured ones (in Carrier and Wei, arXiv:cond-mat/0403409), while its gaps are usually too narrow, and its spin splittings have had only one test against measurement (Sakano et al., arXiv:1205.3005)."}, "notes": ["The bands, and so the gap, were made self-consistent with spin–orbit coupling, with no atom moved.", "The crystal has an inversion, which with time reversal keeps every level twofold, so no band's spins are split.", "Coordinates of k are in the reciprocal axes of the conventional cell.", "The remaining notes are on the crystal's structure and ground state.", "The gap of a halide in r²SCAN+rVV10 is typically 25 to 35% too narrow, by our tests."], "values": {"r²SCAN_gap_without_the_coupling_eV": 1.9, "r²SCAN_gap_with_the_coupling_eV": 1.91, "valence_top_at": "zone-boundary point k = (0.5, 0.5, −0.5)", "conduction_bottom_at": "Γ", "valence_spin_splitting_meV": 0, "valence_spin_splitting_coefficient_α_eV_Å": 0, "conduction_spin_splitting_meV": 0, "conduction_spin_splitting_coefficient_α_eV_Å": 0}, "structure": {"cell": {"a": 18.231, "b": 3.843, "c": 12.434, "beta": 129.7}, "sites": [["Hg", "2a", 0, 0, 0], ["Cd", "4i", 0.1449, 0, 0.4626], ["Cd", "4i", 0.3371, 0, 0.173], ["Cl", "4i", 0.0405, 0, 0.7479], ["Cl", "4i", 0.2889, 0, 0.9202], ["Cl", "4i", 0.3332, 0, 0.6594], ["Cl", "4i", 0.3749, 0, 0.4157]], "relaxed_in": "r²SCAN+rVV10", "starting_structure": "a calculated one from the Alexandria database"}, "ground_state": {"method": "r²SCAN+rVV10", "program": "dft", "energy_above_hull_meV_per_atom": 38, "magnetic_order": "none"}, "notes_on_the_results": {"notes": ["Without the coupling, neither edge is a threefold level that lies clear of the other bands, so no split-off energy is given."]}, "run_times": {"this_property": ["r²SCAN single point, 2 runs (13 atoms): 14 s (36 k-points) and 30 s (120 k-points) on 4 vCPUs (Intel Xeon).", "r²SCAN single point with band energies (13 atoms, 36 k-points, bands at 61 k-points): 13 s on 16 vCPUs (Intel Xeon).", "r²SCAN single point with band energies (13 atoms, 36 k-points, bands at 21 k-points): 20 s on 4 vCPUs (Intel Xeon).", "r²SCAN+SOC single point with band energies (13 atoms, 36 k-points, with a search for the band edges over many further k-points): 15 s on 16 vCPUs (Intel Xeon).", "Together these used 12 vCPU-minutes."]}}